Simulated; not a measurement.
{"formula": "BaAuSn2", "space_group": "Cmcm", "property": "Mössbauer parameters", "of": {"nucleus": "119Sn"}, "method": {"name": "r²SCAN", "program": "dft", "known_error": "In our tests its isomer shifts missed 27 measured ones by 0.12 mm/s on average, and its splittings were typically a quarter off, and too large for tin(II)."}, "notes": ["The parameters are for atoms at rest. Velocities are for the γ ray of 23.87 keV. The splitting has the sign of eQVzz, for the excited level's tabulated quadrupole moment Q of −132 mb (Stone, IAEA, INDC(NDS)-0833, 2021). A site's number counts its element's sites in the structure's order.", "The isomer shift is against CaSnO₃ or SnO₂, from the density at the nucleus by a straight line that is fitted to the measured shifts of 27 sites. How well it ranks similar crystals hasn't been tested.", "Spin–orbit coupling is left out, which can move the gradients at and beside Au and Sn. In our tests it moved some heavy elements' by next to nothing, and Bi's in Bi₂Se₃ by over half."], "values": {"sites": {"Sn1": {"isomer_shift_mm_per_s": 2.04, "quadrupole_splitting_mm_per_s": -0.87, "Vzz_1e21_V_per_m2": 9.57, "asymmetry": 0.78, "Vzz_axis": "along c"}, "Sn2": {"isomer_shift_mm_per_s": 2.21, "quadrupole_splitting_mm_per_s": 1.31, "Vzz_1e21_V_per_m2": -15.4, "asymmetry": 0.35, "Vzz_axis": "along b"}}, "mean_isomer_shift_mm_per_s": 2.12}, "structure": {"cell": {"a": 4.932, "b": 19.897, "c": 4.797}, "sites": [["Ba", "4c", 0, 0.1085, 0.25], ["Au", "4c", 0, 0.3224, 0.25], ["Sn", "4c", 0, 0.4599, 0.25], ["Sn", "4c", 0, 0.7503, 0.25]], "relaxed_in": "r²SCAN", "starting_structure": "a calculated one from the Alexandria database"}, "ground_state": {"method": "r²SCAN", "program": "dft", "energy_above_hull_meV_per_atom": 0, "magnetic_order": "none"}, "notes_on_the_results": {"notes": ["By Löwdin's projections, Sn1's valence shell holds 1.41 s and 2.85 p electrons, of which the p orbital along the axis of Vzz holds 0.82 electrons, and the two across it 1.01 each on average; Sn2's valence shell holds 1.55 s and 2.77 p electrons, of which the p orbital along the axis of Vzz holds 1.07 electrons, and the two across it 0.85 each on average. These counts move charge from anions to cations, so they compare only between sites with like neighbours, and to about 0.03 electron. In our tests such counts followed large changes of a gradient, but not always those of about 10%. In a few test crystals an s electron was worth about +3.6 mm/s of shift, and a p electron −0.4."]}, "run_times": {"this_property": ["r²SCAN single point with electric field gradients, 2 runs (8 atoms): 16 s (800 k-points) and 24 s (1,728 k-points) on 16 vCPUs (AMD EPYC).", "r²SCAN single point (8 atoms, 384 k-points): 28 s on 4 vCPUs (AMD EPYC).", "Together these used 13 vCPU-minutes."]}}